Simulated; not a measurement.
{"formula": "Zr2Ir5Ga", "space_group": "Pbam", "property": "electric field gradients and quadrupole couplings", "method": {"name": "r²SCAN", "program": "dft", "known_error": "These runs use's own PAW data, which differ from the ground state's."}, "notes": ["The gradients are for atoms at rest. Vzz is the tensor's principal value of largest size. A coupling is the size of eQVzz/h, for the isotope's tabulated quadrupole moment Q (Stone, IAEA, INDC(NDS)-0833, 2021). A site's number counts its element's sites in the structure's order.", "Spin–orbit coupling is left out, which can move the gradients at and beside Ir. In our tests it moved some heavy elements' by next to nothing, and Bi's in Bi₂Se₃ by over half."], "caution": "Some of these results are doubtful; see the notes after them.", "values": {"sites": {"Zr": {"Vzz_1e21_V_per_m2": -1.81, "asymmetry": 0.67, "isotope": "91Zr", "quadrupole_coupling_size_MHz": 7.7, "highest_NQR_line_MHz": 2.15}, "Ir1": {"Vzz_1e21_V_per_m2": 12.1, "asymmetry": 0.19, "Vzz_axis": "at 58° to its shortest bond (to Ir)", "isotope": "191Ir", "quadrupole_coupling_size_MHz": 239, "highest_NQR_line_MHz": 120}, "Ir2": {"Vzz_1e21_V_per_m2": 13.0, "asymmetry": 0.23, "Vzz_axis": "at 50° to its shortest bond (to Ga)", "isotope": "191Ir", "quadrupole_coupling_size_MHz": 257, "highest_NQR_line_MHz": 129}, "Ir3": {"Vzz_1e21_V_per_m2": -7.11, "asymmetry": 0.04, "Vzz_axis": "at 73° to its shortest bond (to Zr)", "isotope": "191Ir", "quadrupole_coupling_size_MHz": 140, "highest_NQR_line_MHz": 70.2}, "Ga": {"Vzz_1e21_V_per_m2": -4.24, "asymmetry": 0.47, "isotope": "69Ga", "quadrupole_coupling_size_MHz": 17.5, "highest_NQR_line_MHz": 9.08}}}, "structure": {"cell": {"a": 5.559, "b": 11.067, "c": 4.051}, "sites": [["Zr", "4g", 0.2027, 0.1358, 0], ["Ir", "2b", 0, 0, 0.5], ["Ir", "4g", 0.2055, 0.3854, 0], ["Ir", "4h", 0.0445, 0.7528, 0.5], ["Ga", "2d", 0, 0.5, 0.5]], "relaxed_in": "r²SCAN", "starting_structure": "a guess, made by putting other elements into another crystal's structure, and relaxing or resizing it with learned potentials"}, "ground_state": {"method": "r²SCAN", "program": "dft", "energy_above_hull_meV_per_atom": 0, "magnetic_order": "none"}, "notes_on_the_results": {"notes": ["By Löwdin's projections in the DFT code, Ir1's d orbitals hold 8.00 electrons, and dxy + dx²−y² − (dxz + dyz)/2 − dz² is −0.12, with z along the axis of Vzz; Ir2's d orbitals hold 8.01 electrons, and dxy + dx²−y² − (dxz + dyz)/2 − dz² is −0.02, with z along the axis of Vzz; Ir3's d orbitals hold 7.97 electrons, and dxy + dx²−y² − (dxz + dyz)/2 − dz² is +0.04, with z along the axis of Vzz. These counts move charge from anions to cations, so they compare only between sites with like neighbours, and to about 0.03 electron. A positive imbalance makes Vzz more positive, but uneven p orbitals, which aren't counted, often outweigh it.", "The gradient at Ir1, Ir2 and Ir3 is less sure than the known error says.", "At Zr and Ga, a coarser mesh of k-points may change the gradient by up to a quarter, or by 0.04 × 10²¹ V/m² where it is small."]}, "run_times": {"this_property": ["r²SCAN single point with electric field gradients (16 atoms, 704 k-points): 2.2 min on 4 vCPUs (Intel Xeon).", "r²SCAN single point with electric field gradients on a coarser k-mesh as a check (16 atoms, 378 k-points): 1.9 min on 4 vCPUs (Intel Xeon).", "r²SCAN single point (16 atoms, 378 k-points): 24 s on 16 vCPUs (AMD EPYC).", "Together these used 23 vCPU-minutes."]}}